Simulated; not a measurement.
{"formula": "AgC6F5", "space_group": "Cmcm", "property": "relaxed structure and formation energy", "method": {"name": "r²SCAN+rVV10", "program": "dft", "known_error": "On crystals of molecules or chains in our tests, it missed measured formation enthalpies by 0.07 eV per atom and volumes by 3% on average; but in 131 F-rich crystals, r²SCAN+rVV10, mostly without a U, made every volume smaller than the measured one, by 6% on average."}, "notes": ["A learned potential took the relaxation's first steps, and DFT finished it. No distortion of lower symmetry was looked for, except any that an order of spins or orbitals brings, so the crystal may be unstable against one.", "The hull is built from a list of measured and predicted phases of these elements, in the same method. Most of those were relaxed by a learned potential and then loosely by DFT, which in a few left the potential's cell as it was.", "In our tests the cohesive energies of 22 transition metals missed by 0.4 eV per atom on average, and a compound carries its elements' errors in proportion.", "A label such as C1 counts that element's sites, in the structure's order.", "The formation energy is relative to fcc Ag, graphite and F₂ molecules.", "Our list of phases has no other structure of this formula, so none was compared.", "r²SCAN+rVV10 puts Cu's and Ag's filled d levels too high, so such a compound's gap is typically 1 to 2 eV too narrow, and can close."], "structure": {"cell": {"a": 9.678, "b": 11.279, "c": 5.517}, "sites": [["Ag", "4a", 0, 0, 0], ["C", "4c", 0, 0.1503, 0.25], ["C", "4c", 0, 0.4008, 0.25], ["C", "8g", 0.1216, 0.2168, 0.25], ["C", "8g", 0.1239, 0.3393, 0.25], ["F", "4c", 0, 0.5186, 0.25], ["F", "8g", 0.2429, 0.3996, 0.25], ["F", "8g", 0.245, 0.1619, 0.25]], "relaxed_in": "r²SCAN+rVV10", "before_relaxation": {"source": "a measured one from the Crystallography Open Database", "space_group": "Cmcm", "cell": {"a": 9.869, "b": 11.4, "c": 5.612}, "sites": [["Ag", "4a", 0, 0, 0], ["C", "4c", 0, 0.1481, 0.25], ["C", "4c", 0, 0.3954, 0.25], ["C", "8g", 0.1188, 0.2147, 0.25], ["C", "8g", 0.1205, 0.3356, 0.25], ["F", "4c", 0, 0.5136, 0.25], ["F", "8g", 0.2383, 0.3953, 0.25], ["F", "8g", 0.2401, 0.1605, 0.25]]}}, "values": {"formation_energy_eV_per_atom": -0.671, "energy_above_hull_meV_per_atom": 391, "cohesive_energy_eV_per_atom": 5.16, "band_gap_eV": 3.15, "gap_is_direct": false, "least_direct_gap_eV": 3.65, "density_g_per_cm3": 3.03, "volume_Å3_per_atom": 12.55, "magnetic_order": "none", "dimensions_of_bonding": 1, "is_polar": false, "nearest_neighbours_Å": {"C–F": 1.33, "C–C": 1.38, "Ag–C": 2.19}, "neighbours": {"Ag": "2 C at 2.19 Å (180° apart) and 2 Ag at 2.76 Å [4 more C at 3.04 Å]", "C1": "2 C at 1.40 Å (115° apart) and 2 Ag at 2.19 Å", "C2, C3 and C4": "1 F at 1.33 to 1.35 Å and 2 C at 1.38 to 1.40 Å", "F1, F2 and F3": "1 C at 1.33 to 1.35 Å"}, "lowest_mixture_of_other_formulas": [{"formula": "CF4", "space_group": "C2/c", "share_of_atoms": 0.469, "formation_energy_eV_per_atom": -2.036, "structure_is_from": "the Materials Project"}, {"formula": "C", "share_of_atoms": 0.406}, {"formula": "Ag2F", "space_group": "P-3m1", "share_of_atoms": 0.125, "formation_energy_eV_per_atom": -0.858, "structure_is_from": "the Materials Project"}], "energy_above_that_mixture_meV_per_atom": 391}, "measured": ["Measured at 173 K: a = 9.869 Å, b = 11.400 Å and c = 5.612 Å (Ibad et al., Organometallics, 2015; COD 4087673). The relaxed volume is 4.6% smaller. In the measured cell, the relaxed fractional coordinates put every atom within 0.07 Å of its measured place.", "Measured: volume 13.15 Å³/atom (173 K, diffraction)."], "notes_on_the_results": {"notes": ["The strongest bonds, judged by their lengths, form chains, and the shortest contact between those is F–F at 2.79 Å.", "No moments survive from a start with parallel spins.", "The band gap is indirect, from the zone-boundary point k = (0, 1, 0) to a point near k = (0.06, 0.61, 0.37). The least direct gap lies at a point near k = (0, 0.89, 0.2). Here k is in the reciprocal axes of the conventional cell."]}, "run_times": {"relaxation_and_ground_state": ["r²SCAN+rVV10 single point (24 atoms, 32 k-points, spin-polarised): 55 s on 4 vCPUs (Intel Xeon).", "r²SCAN+rVV10 relaxation, 2 runs (24 atoms): 23 s (128 k-points, 2 steps) and 1.8 min (32 k-points, 12 steps) on 16 vCPUs.", "r²SCAN+rVV10 single point with band energies, 3 runs (24 atoms, 32 k-points): from 9 s (bands at 15 k-points) to 31 s (bands at 56 k-points) on 16 vCPUs, summing to 52 s.", "Together these used 52 vCPU-minutes."]}}